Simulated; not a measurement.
{"formula": "Pb2PtNpO6", "space_group": "C2/m", "property": "effective masses", "method": {"name": "r²SCAN without spin–orbit coupling or phonons, as the bare bands' conductivity masses, averaged over each edge's carriers at 300 K", "program": "The DFT code and BoltzTraP2 26.3.1", "known_error": "We have no test on magnets or on f bands, whose masses depend strongly on the functional."}, "notes": ["A carrier's mass is the harmonic mean over directions.", "The distance to the next band is the least at one k-point, among the states within 0.1 eV of the edge.", "The moments are held in their order, which a real crystal may have lost at 300 K. Another order, even of nearly the same energy, can halve or double a heavy mass.", "Values are capped at 50 mₑ. A heavier mass is only rough, and the interpolation's noise can make it far too light.", "In reality an actinide's 5f bands are much changed by spin–orbit coupling and by correlation, which are left out, so the figures for any edge that is made of them are only a rough guide.", "The remaining notes are on the crystal's structure and ground state.", "A partly filled 5f shell has several states in r²SCAN, and a calculation can end in one that is up to 0.1 eV per atom above the lowest, with another gap and another ranking of the magnetic orders.", "The ground state's moments on neptunium are the spins alone, without the orbital moments that spin–orbit coupling brings. The real moments on neptunium, and their order, may be quite different, or they may vanish.", "r²SCAN puts the filled 5f levels of neptunium too high and the empty ones too low, so the real gap may be much wider than r²SCAN's, as it was by 1.5 to 2 eV in our tests of three dioxides.", "r²SCAN can choose the wrong magnetic order, or give one to a crystal that really has none."], "caution": "Some of these results are doubtful; see the notes after them.", "values": {"electron_mass_mₑ": 2.2, "electron_masses_by_direction_mₑ": {"along b": 1.3, "along c": 1.6, "normal to the bc plane": "over 50"}, "electron_density_of_states_mass_mₑ": 4.8, "effective_density_of_conduction_states_at_300_K_per_cm3": 2.6e+20, "distance_to_the_next_conduction_band_of_its_spin_eV": 0.22, "hole_mass_mₑ": 2.2, "hole_masses_by_direction_mₑ": {"at 7° from the normal to the ab plane": 1.3, "along b": 2.5, "at 7° from a": 4.7}, "hole_density_of_states_mass_mₑ": 3.5, "effective_density_of_valence_states_at_300_K_per_cm3": 1.6e+20, "distance_to_the_next_valence_band_of_its_spin_eV": 0.19}, "structure": {"cell": {"a": 10.986, "b": 5.717, "c": 4.993, "beta": 107.07}, "sites": [["Pb", "4i", 0.2242, 0, 0.7119], ["Pt", "2a", 0, 0, 0], ["Np", "2d", 0, 0.5, 0.5], ["O", "4i", 0.3366, 0, 0.2274], ["O", "8j", 0.0851, 0.2384, 0.2929]], "relaxed_in": "r²SCAN", "starting_structure": "a calculated one from the Alexandria database"}, "ground_state": {"method": "r²SCAN", "program": "dft", "energy_above_hull_meV_per_atom": 43, "magnetic_order": "antiferromagnetic", "kind_of_order_is_decided_in_this_method": false}, "notes_on_the_results": {"notes": ["Electrons: 1.32 mₑ along b, 1.62 along c and 590 normal to the bc plane, with a harmonic mean of 2.18. Their density-of-states mass, with all bands and valleys, is 4.78 mₑ. At the edge's own wavevector, the next band of its spin lies 0.32 eV higher. Among the states within 0.1 eV of the edge, that vertical distance falls to about 0.22 eV.", "The gap of these bands, 0.91 eV, is well under HSE06's, 2.06, so their edges may be other states than the real ones, or have other shapes.", "The magnetic cell is twice as large as the crystal's primitive cell. That folds the bands, so the next band can be the same one, brought from another wavevector.", "The remaining notes are on the crystal's structure and ground state.", "The magnetic order is undecided, since the lowest states are too close to rank with confidence.", "The gap depends on the order: in r²SCAN and on the same k-points, another state, with a net moment of 1.0 μB per formula unit, has a gap that is 0.06 eV narrower."]}, "run_times": {"this_property": ["r²SCAN single point with band energies, 6 runs (20 atoms, 168 k-points, spin-polarised): from 66 s (bands at 91 k-points) to 3.2 min (bands at 320 k-points) on 16 vCPUs (Intel Xeon), summing to 13 min.", "BoltzTraP2, band interpolation and Boltzmann transport (20 atoms, 12 bands, 600 irreducible k-points): 12 s on 4 vCPUs (AMD EPYC).", "Together these used 3.4 vCPU-hours."]}}